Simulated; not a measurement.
{"formula": "W3Se2S4", "space_group": "P3m1", "property": "electronic permittivity and Born charges", "method": {"name": "HSE06 perturbation theory, with the ions held, on the structure from r²SCAN+rVV10", "program": "dft", "known_error": "In our tests of HSE06 on 19 crystals without moments, the electronic permittivity was typically 2% from the measured one, and at worst 35% too low."}, "notes": ["The indices and the reflectance, at normal incidence, hold well below the gap and above the vibrations, and the polarisability is by Clausius and Mossotti's relation. A single permittivity is a mean over directions, and the single index and the reflectance follow from the mean electronic permittivity. The principal indices are listed lowest first, and the birefringence is their spread.", "Tensors have x along a and y in the plane of a and b, and a Born tensor is that of the atom at its site's listed position, with a row for each direction of the field. An element's sites are numbered in the structure's order.", "The structure's stability wasn't tested in HSE06.", "The values leave out spin–orbit coupling.", "The remaining notes are on the crystal's structure and ground state.", "With spin–orbit coupling a gap in r²SCAN+rVV10 is usually too narrow, so it needn't be nearer the real one than the gap without."], "caution": "Some of these results are doubtful; see the notes after them.", "values": {"electronic_permittivity": 10.2, "refractive_index": 3.2, "principal_refractive_indices": [2.204, 3.593, 3.593], "birefringence": 1.389, "reflectance_below_the_gap": 0.274, "electronic_polarisability_Å3_per_formula_unit": 31.6, "electronic_permittivity_tensor": [[12.9, 0, 0], [0, 12.9, 0], [0, 0, 4.86]], "born_charges_e": [{"site": "W1", "mean": -1.01, "tensor": [[-1.29, 0, 0], [0, -1.29, 0], [0, 0, -0.44]]}, {"site": "W2", "mean": -0.42, "tensor": [[-0.49, 0, 0], [0, -0.49, 0], [0, 0, -0.3]]}, {"site": "W3", "mean": -0.45, "tensor": [[-0.51, 0, 0], [0, -0.51, 0], [0, 0, -0.34]]}, {"site": "Se1", "mean": 0.51, "tensor": [[0.65, 0, 0], [0, 0.65, 0], [0, 0, 0.23]]}, {"site": "Se2", "mean": 0.5, "tensor": [[0.65, 0, 0], [0, 0.65, 0], [0, 0, 0.21]]}, {"site": "S1", "mean": 0.22, "tensor": [[0.25, 0, 0], [0, 0.25, 0], [0, 0, 0.15]]}, {"site": "S2", "mean": 0.23, "tensor": [[0.25, 0, 0], [0, 0.25, 0], [0, 0, 0.19]]}, {"site": "S3", "mean": 0.21, "tensor": [[0.24, 0, 0], [0, 0.24, 0], [0, 0, 0.14]]}, {"site": "S4", "mean": 0.21, "tensor": [[0.24, 0, 0], [0, 0.24, 0], [0, 0, 0.15]]}]}, "structure": {"cell": {"a": 3.21, "c": 19.662}, "sites": [["W", "1a", 0, 0, 0], ["W", "1a", 0, 0, 0.3569], ["W", "1b", "1/3", "2/3", 0.6729], ["Se", "1b", "1/3", "2/3", 0.0864], ["Se", "1b", "1/3", "2/3", 0.9136], ["S", "1a", 0, 0, 0.5941], ["S", "1a", 0, 0, 0.7517], ["S", "1b", "1/3", "2/3", 0.2781], ["S", "1b", "1/3", "2/3", 0.4357]], "relaxed_in": "r²SCAN+rVV10", "starting_structure": "a calculated one from the Alexandria database"}, "ground_state": {"method": "r²SCAN+rVV10", "program": "dft", "energy_above_hull_meV_per_atom": 20, "magnetic_order": "none"}, "notes_on_the_results": {"notes": ["Where the gap without exact exchange is narrow or closed, as it is here, HSE06's electronic permittivity can be far off.", "The remaining notes are on the crystal's structure and ground state.", "In a separate calculation of its elastic constants at 0 K, a strain lowered the structure's energy, so it came out mechanically unstable. These values are for it undistorted.", "At its size, the gap in r²SCAN+rVV10 is typically 20 to 40% too narrow, by our tests, and can be under half the real one."]}, "run_times": {"this_property": ["HSE06 single point (9 atoms, 98 k-points): 22 s on 16 vCPUs (AMD EPYC).", "HSE06 DFPT permittivity and Born charges with their ground state (9 atoms, 98 k-points, 128-point k-mesh for the field's response in a reduced basis, 1,600-point k-mesh for the sum of the electric susceptibility, 16-point k-mesh for the exact exchange in that response): 14 min on 32 vCPUs (Intel Xeon).", "Together these used 7.8 vCPU-hours."]}}